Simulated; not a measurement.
{"formula": "Y2ON", "space_group": "C2/c", "property": "optical response and colour of a metal", "method": {"name": "r²SCAN", "program": "dft", "known_error": "In our tests on 21 metals, its reflectance near 633 nm missed the measured one by 4 percentage points in the median, but by 19 to 28 in copper, TiN and AuAl₂, and in an earlier test by 38 in VN."}, "notes": ["The spectrum is that of independent particles, without local fields or spin–orbit coupling. The free electrons' damping isn't calculated, but taken as 0.1 eV. The transitions between bands are smeared by 0.1 eV, and their lifetimes, which would smooth peaks and dips, are left out.", "A reflectance is a flat surface's at normal incidence, and the colour is that of its mirror reflection in daylight. They and ε are means over polarisations. The film is free-standing and has that mean ε, and the sunlight is AM1.5G. The sphere is far smaller than the wavelength, and a value for a range is a mean over photon energy. The dip is the lowest clear local minimum from 390 to 750 nm, and its place is only rough.", "The lowest plasmon is taken as the first energy at which ε₁ rises through zero with an ε₂ under 2, or under 5 if that zero is sharp. The strongest peak of energy loss can lie far higher."], "structure": {"cell": {"a": 6.845, "b": 13.691, "c": 5.931, "beta": 125.22}, "sites": [["Y", "8f", 0.2404, 0.0625, 0.2422], ["Y", "8f", 0.2458, 0.1875, 0.7417], ["O", "4e", 0, 0.4366, 0.25], ["O", "4e", 0, 0.6883, 0.25], ["N", "4e", 0, 0.1873, 0.25], ["N", "4e", 0, 0.9378, 0.25]], "relaxed_in": "r²SCAN", "starting_structure": "a calculated one from the Alexandria database"}, "values": {"unscreened_plasma_energy_of_free_electrons_eV": 5.54, "least_unscreened_plasma_energy_over_polarisations_eV": 5.16, "polarisation_of_plasmon_and_onset": "in the direction in which the crystal conducts best", "lowest_plasmon_eV": 2.68, "interband_onset_eV": null, "width_of_clear_window_above_plasmon_eV": 1.03, "reflectance_percent": {"450 nm": 8, "550 nm": 80, "633 nm": 88, "650 nm": 89}, "permittivity_at_633_nm": {"ε1": -5.1, "ε2": 0.87}, "dip_in_reflectance": {"wavelength_nm": 420, "reflectance_percent": 1}, "interband_ε2": {"0.5 eV": 27, "0.75 eV": 7.8, "1 eV": 2.8, "1.25 eV": 1.4, "1.5 eV": 0.78, "2 eV": 0.44, "3 eV": 0.35, "5 eV": 2.8}, "plasmonic_quality_−ε1/ε2_at_633_nm": 5.8, "colour_CIELAB": {"L*": 90, "a*": -12, "b*": 68, "C*": 69}, "sunlight_absorbed_by_an_opaque_piece_percent": 23, "daylight_through_a_10_nm_film_percent": 89, "width_of_hyperbolic_range_eV": 0.0, "absorption_of_a_small_sphere_in_water_um2_per_um3": {"400 to 700 nm": 58, "700 to 1350 nm": 3.2}, "mean_interband_ε2_from_800_to_2500_nm": 6.0}, "ground_state": {"method": "r²SCAN", "program": "dft", "energy_above_hull_meV_per_atom": 30, "magnetic_order": "none"}, "notes_on_the_results": {"notes": ["The free electrons' plasma energy is 5.54 eV (5.8 along b, 5.7 at 15° from a and 5.2 at 50° from c). The plasmon is given for light polarised in the direction in which the crystal conducts best. With the transitions between bands, the lowest plasmon lies at 2.68 eV, where that polarisation's ε₁ rises through zero and ε₂, with the free electrons' part, is 0.42.", "For light polarised in the direction in which the crystal conducts best, the ε₂ of the transitions between bands is already over 1 at 0.3 eV, the lowest energy that is looked at, so no onset is given. But it falls under 1 higher up. Counting only energies below 5 eV, it stays there longest from 0.97 eV, and that stretch ends at 3.70 eV. It stays under 1 from the plasmon up to 3.70 eV, which is a clear window of 1.03 eV.", "At 633 nm, depending on the polarisation, the reflectance runs from 86 to 90%, a contrast of 5 points by the unrounded values.", "Between 0.5 and 5 eV, a small sphere of it in water absorbs with its most prominent peak at 2.12 eV, where its cross-section for each volume is 318 μm² per μm³ and ε is −3.5 + 0.58i for the polarisation that absorbs most. The sphere's plasmon needs ε₁ near −3.5 and a small ε₂."]}, "run_times": {"this_property": ["r²SCAN single point with independent-particle optics (16 atoms, 320 k-points, 160-point k-mesh for the optics, 180 bands, k·p interpolation between the k-points): 58 s on 16 vCPUs (AMD EPYC)."]}}